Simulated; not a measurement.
{"formula": "Cu2Ti3Sb(PO4)6", "space_group": "R3", "property": "relaxed structure and formation energy", "method": {"name": "r²SCAN+U (U = 3 eV on Cu and 1.4 eV on Ti)", "program": "dft", "known_error": "On oxides, oxysalts and halides of mono- and divalent Cu in our tests, each left out of the fit of its elements' energies, it missed measured formation enthalpies by 0.02 eV per atom on average. Its competing phases and elements may have used any of our builds. Put on one zero, their energies agreed within 0.13 meV per atom in nine of ten, but about one magnetic run in fifty ended in another state."}, "notes": ["A learned potential took the relaxation's first steps, and DFT finished it. No distortion of lower symmetry was looked for, except any that an order of spins or orbitals brings, so the crystal may be unstable against one.", "The values with spin–orbit coupling rest on a further run, with no atom moved and the spins started along c. All the others leave it out.", "The hull is built from a list of measured and predicted phases of these elements, in the same method. Most of those were relaxed by a learned potential and then loosely by DFT, which in a few left the potential's cell as it was.", "The energies of the metals with a U, and of O₂, F₂ and Cl₂, each have a shift that is fitted to measured formation enthalpies.", "A label such as Cu1 counts that element's sites, in the structure's order.", "The formation energy is relative to Cu's fitted energy, Ti's fitted energy, rhombohedral Sb, black P (measured enthalpies usually start from red P or else from white P, which lies higher) and O₂'s fitted energy.", "Our list of phases has no other structure of this formula, so none was compared.", "The relaxed crystal is itself among the listed phases, one from the Materials Project.", "In our tests on six oxides and oxyhalides of Ti or V with one d electron, the gap in r²SCAN with a U was 0.1 to 0.7 eV too narrow in three, but about 0.8 too wide in the three whose measured gaps are only 0.1 to 0.2 eV.", "r²SCAN+U can choose the wrong magnetic order, or give one to a crystal that really has none.", "A U can give moments to a compound with one d electron that really has none, as it does the metal SrVO₃, and VO₂, whose ions really pair."], "caution": "Some of these results are doubtful; see the notes after them.", "structure": {"cell": {"a": 8.604, "c": 21.22}, "sites": [["Cu", "3a", 0, 0, 0.0007], ["Cu", "3a", 0, 0, 0.4932], ["Ti", "3a", 0, 0, 0.1354], ["Ti", "3a", 0, 0, 0.3496], ["Ti", "3a", 0, 0, 0.6357], ["Sb", "3a", 0, 0, 0.8518], ["P", "9b", 0.0002, 0.7088, 0.2425], ["P", "9b", 0.0463, 0.3736, 0.4094], ["O", "9b", -0.0068, 0.8082, 0.3012], ["O", "9b", 0.0102, 0.805, 0.1823], ["O", "9b", -0.0109, 0.1773, 0.6858], ["O", "9b", 0.0199, 0.1841, 0.4102], ["O", "9b", 0.0332, 0.8445, 0.9126], ["O", "9b", 0.1533, 0.461, 0.4713], ["O", "9b", 0.1673, 0.4654, 0.7415], ["O", "9b", 0.1574, 0.6723, 0.2446]], "relaxed_in": "r²SCAN+U (U = 3 eV on Cu and 1.4 eV on Ti)", "before_relaxation": {"source": "a calculated one from the Materials Project", "space_group": "R3", "cell": {"a": 8.721, "c": 21.387}, "sites": [["Cu", "3a", 0, 0, 0], ["Cu", "3a", 0, 0, 0.4939], ["Ti", "3a", 0, 0, 0.1361], ["Ti", "3a", 0, 0, 0.3508], ["Ti", "3a", 0, 0, 0.6357], ["Sb", "3a", 0, 0, 0.8513], ["P", "9b", 0.0039, 0.7148, 0.2445], ["P", "9b", 0.0384, 0.3714, 0.4089], ["O", "9b", 0.0037, 0.818, 0.3023], ["O", "9b", 0.0049, 0.8147, 0.1847], ["O", "9b", 0.0062, 0.1894, 0.6854], ["O", "9b", 0.0167, 0.1843, 0.4082], ["O", "9b", 0.0267, 0.8311, 0.9177], ["O", "9b", 0.1293, 0.4527, 0.471], ["O", "9b", 0.1682, 0.4816, 0.7408], ["O", "9b", 0.1706, 0.6938, 0.2427]]}}, "values": {"formation_energy_eV_per_atom": -2.444, "energy_above_hull_meV_per_atom": 43, "band_gap_eV": 0.61, "gap_is_direct": true, "least_direct_gap_eV": 0.61, "density_g_per_cm3": 3.52, "volume_Å3_per_atom": 12.6, "magnetic_order": "ferromagnetic", "kind_of_order_is_decided_in_this_method": false, "net_moment_μB_per_formula_unit": 1.0, "formation_energy_with_spin_orbit_eV_per_atom": -2.443, "band_gap_with_spin_orbit_eV": 0.6, "dimensions_of_bonding": 3, "is_polar": true, "nearest_neighbours_Å": {"P–O": 1.5, "Ti–O": 1.9, "Sb–O": 1.95, "Cu–O": 2.25}, "neighbours": {"Cu1 and Cu2": "6 O at 2.25 to 2.40 Å", "Ti1": "6 O (3 at 1.99 and 3 at 2.05 Å) [TiO₆ octahedron, angles 85 to 97°]", "Ti2 and Ti3": "6 O at 1.90 to 1.98 Å [TiO₆ octahedron, angles 82 to 94°]", "Sb": "6 O (3 at 1.95 and 3 at 1.98 Å) [SbO₆ octahedron, angles 82 to 96°]", "P1 and P2": "4 O at 1.50 to 1.57 Å", "O1, O2 and O3": "1 P at 1.50 to 1.53 Å and 1 Ti at 1.90 to 1.99 Å (P–O–Ti 151 to 161°)", "O4, O7 and O8": "1 P at 1.51 to 1.53 Å, 1 Ti at 1.97 to 2.05 Å and 1 Cu at 2.25 to 2.37 Å", "O5": "1 P at 1.57 Å, 1 Sb at 1.98 Å (P–O–Sb 136°) and 1 Cu at 2.40 Å", "O6": "1 P at 1.56 Å and 1 Sb at 1.95 Å (P–O–Sb 151°)"}, "shortest_distances_of_other_pairs_Å": {"Cu–Ti": 2.86, "Cu–Sb": 3.16}, "lowest_mixture_of_other_formulas": [{"formula": "CuTi2(PO4)3", "space_group": "R-3c", "share_of_atoms": 0.5, "formation_energy_eV_per_atom": -2.631, "structure_is_from": "the Materials Project"}, {"formula": "SbPO4", "space_group": "P2_1/m", "share_of_atoms": 0.167, "formation_energy_eV_per_atom": -2.124, "structure_is_from": "the Materials Project"}, {"formula": "TiP2O7", "space_group": "P2_1/c", "share_of_atoms": 0.139, "formation_energy_eV_per_atom": -2.761, "structure_is_by_analogy": true}, {"formula": "CuTi2O2(PO4)2", "space_group": "P2_1/c", "share_of_atoms": 0.104, "formation_energy_eV_per_atom": -2.629, "structure_is_from": "OQMD"}, {"formula": "Cu3(PO4)2", "space_group": "P-1", "share_of_atoms": 0.09, "formation_energy_eV_per_atom": -1.772, "structure_is_from": "the Materials Project"}], "energy_above_that_mixture_meV_per_atom": 43}, "notes_on_the_results": {"notes": ["Through its 6 O, Cu1 shares faces with 1 Ti and 1 Sb, and corners with 6 P. Through its 6 O, Cu2 shares faces with 2 Ti, and corners with 6 P. Through its 6 O, each Ti shares a face with 1 Cu, and corners with 6 P. Through its 6 O, Sb shares a face with 1 Cu, and corners with 6 P. Through its 4 O, each P shares corners with 2 Cu, 3 Ti and 1 Sb.", "The magnetic order is undecided, since the lowest states are too close to rank with confidence. The spins lie 8.6 Å or more apart and hardly couple, so they would be paramagnetic at all but the lowest temperatures.", "Occupations of the d shells' natural orbitals, out of 1 for each spin, with U = 3 eV on Cu and 1.4 eV on Ti: Cu1, 1.00 × 2, 0.99 × 3 in both spins; Cu2, 1.00 × 2, 0.99 × 2, 0.98 in both spins; Ti1, majority 0.94, 0.20 × 2, 0.10 × 2 and minority 0.19 × 2, 0.09 × 2, 0.07; Ti2, majority 0.26 × 2, 0.20, 0.17 × 2 and minority 0.26 × 2, 0.16 × 2, 0.14. Other sites are left out.", "The electrons with a U may settle in several states, and this is the lowest that a search found in this cell.", "The band gap is direct, at the zone-boundary point k = (0, 0.5, 1). Both edges of the gap belong to the majority spin. Here k is in the reciprocal axes of the conventional cell."]}, "run_times": {"relaxation_and_ground_state": ["The learned potential PET-MAD, first guess at the structure, which DFT may not use (36 atoms): 39 s on 4 vCPUs (AMD EPYC).", "r²SCAN+U single point, 12 runs: from 12 s (36 atoms, 50 k-points, light settings) to 5.8 min (72 atoms, 60 k-points, spin-polarised) on 16 vCPUs (AMD EPYC), summing to 13 min.", "r²SCAN+U single point, 2 runs (36 atoms, 16 k-points, spin-polarised, light settings): 23 to 28 s each on 4 vCPUs (AMD EPYC).", "r²SCAN+U search for the lowest filling of the orbitals, 2 runs (36 atoms, 9 k-points, spin-polarised, light settings): 32 s to 6.9 min each on 4 vCPUs (AMD EPYC).", "r²SCAN+U relaxation, 3 runs (36 atoms): from 25 s (98 k-points, 2 steps) to 3.5 min (98 k-points, spin-polarised, 14 steps) on 16 vCPUs (AMD EPYC), summing to 4.5 min.", "r²SCAN+U single point with band energies, 3 runs (36 atoms, spin-polarised): from 27 s (3×3×3 k-mesh, bands at 17 k-points) to 93 s (98 k-points, bands at 70 k-points) on 16 vCPUs (AMD EPYC), summing to 3.1 min.", "r²SCAN+U+SOC single point with band energies (36 atoms, 3×3×3 k-mesh, bands at 17 k-points): 69 s on 16 vCPUs (AMD EPYC).", "Together these used 6.5 vCPU-hours."]}}